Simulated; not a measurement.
{"formula": "V3S", "space_group": "I-42m", "property": "phonon-limited electrical resistivity", "method": {"name": "Harmonic phonons and their coupling to the electrons by linear response in r²SCAN, without spin–orbit coupling, and then the Boltzmann equation, whose result our own script scales to the converged plasma energy", "program": "dft", "known_error": "In our tests it gave 0.35 to 1.6 times the measured resistivities of 37 compounds, and typically 0.85 times."}, "notes": ["The mesh of phonons stands for a supercell 14 Å wide. The electrons' smearing of 0.4 eV, with which the phonons were calculated, can hide a weak charge-density wave. For the sums over the Fermi surface, the phonons and their coupling were interpolated onto a much denser mesh.", "The resistivity that is given without an axis is the inverse of the conductivity's mean over directions, the mean free path is a mean too, and the plasma energy a root mean square.", "Spin fluctuations are left out, and if they are strong here they would add to the resistivity.", "In our tests on 20 superconductors, λ in r²SCAN was typically 1.5 times the value inferred from experiment.", "The remaining notes are on the crystal's structure and ground state.", "A real form can lie above another if it is made at high pressure or temperature. DFT can also misrank two forms, as r²SCAN puts rutile above anatase, and hcp Co above bcc."], "caution": "Some of these results are doubtful; see the notes after them.", "structure": {"cell": {"a": 9.399, "c": 4.523}, "sites": [["V", "8f", 0.3578, 0, 0], ["V", "8i", 0.0914, 0.0914, 0.2381], ["V", "8i", 0.2001, 0.2001, 0.7403], ["S", "8g", 0.2882, 0, 0.5]], "relaxed_in": "r²SCAN", "starting_structure": "a measured one from the Crystallography Open Database"}, "values": {"resistivity_300K_microohm_cm": 190, "resistivity_by_axis_300K_microohm_cm": {"a": 240, "c": 130}, "resistivity_rise_300K_percent_per_K": 0.39, "resistivity_77K_microohm_cm": 20, "resistivity_of_8nm_wire_along_best_of_three_axes_300K_microohm_cm": 140, "current_weighted_mean_free_path_300K_nm": 1.3, "drude_lifetime_300K_fs": 6.9, "electronic_thermal_conductivity_by_wiedemann_franz_300K_W_per_m_K": 3.9, "plasma_energy_eV": 2.0, "plasma_energy_by_axis_eV": {"a": 1.7, "c": 2.4}, "root_mean_square_fermi_speed_1e6_m_per_s": 0.15, "states_of_both_spins_at_fermi_level_per_eV_per_atom": 0.78, "electron_phonon_coupling_lambda": 0.62, "transport_electron_phonon_coupling": 0.64, "phonon_energy_below_which_half_of_the_transport_coupling_lies_meV": 25, "phonon_energy_below_which_half_of_the_resistivity_at_77K_lies_meV": 20}, "ground_state": {"method": "r²SCAN", "program": "dft", "energy_above_hull_meV_per_atom": 43, "magnetic_order": "none"}, "notes_on_the_results": {"notes": ["In μΩ cm, the resistivity is 1207 times the transport coupling, λ_tr, over the square of the plasma energy in eV, times 0.91 for how fully 300 K excites the phonons, and times 1.00 for the rest: the current favours the states that scatter least, and the bands change within kT of the Fermi level. The rise with temperature and the value at 77 K are by Ziman's formula, which at 77 K lay 10 to 80% above the full Boltzmann equation in our tests.", "The mean free path is so short that a real crystal's resistivity would begin to saturate, below the value given. The wire is a square one along c, the best of three directions at right angles, whose walls scatter every electron diffusely. Wires in other directions may differ: in our two tests on cubic metals, they gave up to 7% more in NiAl, and about twice as much in ReO₃.", "The mean free path isn't scaled to the converged plasma energy, and its convergence with the mesh for the Fermi surface wasn't checked. With an eighth of the points on the mesh for the Fermi surface, the resistivity comes out within 1%, and the wire's differs by 1%. The full mesh's density of states is within 3% of the converged one. The phonons' own mesh wasn't refined. The phonons were calculated directly at none of the wavevectors that would double the primitive cell, so an instability there could be missed.", "The remaining notes are on the crystal's structure and ground state.", "Another structure of this formula, one from the Materials Project in space group P4_2/nbc, lies 12 meV per atom below the crystal."]}, "run_times": {"this_property": ["r²SCAN single point, 2 runs (16 atoms): 9 s (45 k-points) and 54 s (648 k-points) on 4 vCPUs (Intel Xeon).", "r²SCAN relaxation (16 atoms, 180 k-points, 5 steps): 40 s on 4 vCPUs (Intel Xeon 6975P-C).", "r²SCAN DFPT electron–phonon coupling with its ground state, Boltzmann resistivity and Eliashberg equations (16 atoms, 6×6×6 k-mesh, 3×3×3 q-mesh, 18×18×18 fine k- and q-mesh): 40 min on 60 vCPUs (Intel Xeon).", "Together these used 40 vCPU-hours."]}}